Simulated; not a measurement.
{"formula": "SrSnS3", "space_group": "R-3", "property": "spin–orbit splittings at the band edges", "method": {"name": "r²SCAN with spin–orbit coupling", "program": "dft", "known_error": "In our tests on 11 semiconductors with no atom heavier than tellurium, r²SCAN's split-off energies were typically 5% under the measured ones (in Carrier and Wei, arXiv:cond-mat/0403409), while its gaps are usually too narrow, and its spin splittings have had only one test against measurement (Sakano et al., arXiv:1205.3005)."}, "notes": ["The bands, and so the gap, were made self-consistent with spin–orbit coupling, with no atom moved.", "The crystal has an inversion, which with time reversal keeps every level twofold, so no band's spins are split.", "Coordinates of k are in the reciprocal axes of the conventional cell.", "The remaining notes are on the crystal's structure and ground state.", "The gap in r²SCAN+rVV10 is typically 20 to 30% too narrow, by our tests."], "caution": "The crystal's structure or ground state is in some doubt; see the notes after the results.", "structure": {"cell": {"a": 6.787, "c": 19.294}, "sites": [["Sr", "6c", 0, 0, 0.1381], ["Sn", "6c", 0, 0, 0.3393], ["S", "18f", 0.0118, 0.3946, 0.9233]], "relaxed_in": "r²SCAN+rVV10", "starting_structure": "a calculated one from the Alexandria database"}, "values": {"r²SCAN_gap_without_the_coupling_eV": 2.11, "r²SCAN_gap_with_the_coupling_eV": 2.11, "valence_top_at": "near k = (0.19, −0.14, 1.17)", "conduction_bottom_at": "Γ", "valence_spin_splitting_meV": 0, "valence_spin_splitting_coefficient_α_eV_Å": 0, "conduction_spin_splitting_meV": 0, "conduction_spin_splitting_coefficient_α_eV_Å": 0}, "ground_state": {"method": "r²SCAN+rVV10", "program": "dft", "energy_above_hull_meV_per_atom": 99, "magnetic_order": "none"}, "notes_on_the_results": {"notes": ["Without the coupling, neither edge is a threefold level that lies clear of the other bands, so no split-off energy is given.", "The remaining notes are on the crystal's structure and ground state.", "The crystal lies 99 meV per atom above another structure of this formula, one from the Materials Project in space group Pnma."]}, "run_times": {"this_property": ["r²SCAN single point, 2 runs (10 atoms): 8 s (50 k-points) and 17 s (196 k-points) on 4 vCPUs (Intel Xeon).", "r²SCAN single point with band energies, 3 runs (10 atoms, 50 k-points): from 14 s (bands at 30 k-points) to 25 s (bands at 41 k-points) on 4 vCPUs (Intel Xeon), summing to 54 s.", "r²SCAN+SOC single point with band energies (10 atoms, 50 k-points, with a search for the band edges over many further k-points): 4 s on 16 vCPUs (AMD EPYC).", "Together these used 6.3 vCPU-minutes."]}}